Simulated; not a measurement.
{"formula": "USn2F8", "space_group": "C2/m", "property": "relaxed structure and formation energy", "method": {"name": "r²SCAN+rVV10", "program": "dft", "known_error": "On compounds of Pa to Cm in our tests, with or without rVV10, it missed over 50 measured formation enthalpies by 0.07 to 0.08 eV per atom and 147 volumes by 2.2% on average. Its competing phases and elements may have used any of our builds. Put on one zero, their energies agreed within 0.13 meV per atom in nine of ten, but about one magnetic run in fifty ended in another state."}, "notes": ["DFT took every step of the relaxation. No distortion of lower symmetry was looked for, except any that an order of spins or orbitals brings, so the crystal may be unstable against one.", "The values with spin–orbit coupling rest on a further run, with no atom moved and the spins started along c. All the others leave it out. With Pa to Cm we haven't tested the coupling's effect on the formation energy against measurement, and it can differ much between functionals and between programs.", "The hull is built from a list of measured and predicted phases of these elements, in the same method. Most of those were relaxed by a learned potential and then loosely by DFT, which in a few left the potential's cell as it was.", "In our tests the cohesive energies of Th to Cm missed by up to 1 eV per atom.", "A label such as F1 counts that element's sites, in the structure's order.", "The formation energy is relative to α-U, grey Sn and F₂ molecules.", "Our list of phases has no other structure of this formula, so none was compared.", "A partly filled 5f shell has several states in r²SCAN, and a calculation can end in one that is up to 0.1 eV per atom above the lowest, with another gap and another ranking of the magnetic orders. In our tests against measurement, r²SCAN bound uranium's fluorides and chlorides too strongly, by 0.06 to 0.24 eV per atom, and most at its highest valences.", "The moments on uranium are the spins alone, without the orbital moment, which opposes the spin and is usually as large or larger. The real moments on uranium, and their order, may be quite different, or they may vanish.", "Uranium has no stable isotope, so this crystal is radioactive.", "With spin–orbit coupling a gap in r²SCAN+rVV10 is usually too narrow, so it needn't be nearer the real one than the gap without.", "r²SCAN+rVV10 can choose the wrong magnetic order, or give one to a crystal that really has none."], "caution": "Some of these results are doubtful; see the notes after them.", "values": {"formation_energy_eV_per_atom": -3.138, "energy_above_hull_meV_per_atom": 23, "cohesive_energy_eV_per_atom": 4.96, "band_gap_eV": 1.16, "gap_is_direct": false, "least_direct_gap_eV": 1.17, "density_g_per_cm3": 6.61, "volume_Å3_per_atom": 14.34, "magnetic_order": "ferromagnetic", "kind_of_order_is_decided_in_this_method": false, "net_moment_μB_per_formula_unit": 2.0, "formation_energy_with_spin_orbit_eV_per_atom": -3.131, "band_gap_with_spin_orbit_eV": 1.04, "dimensions_of_bonding": 1, "is_polar": false, "nearest_neighbours_Å": {"Sn–F": 2.12, "U–F": 2.16}, "neighbours": {"U": "8 F (2 at 2.16, 2 at 2.29 and 4 at 2.38 Å) [distorted UF₈ cube]", "Sn": "10 F (1 at 2.12 and 9 at 2.44 to 2.96 Å) [1 more F at 3.49 Å]", "F1": "1 U at 2.29 Å and 2 Sn at 2.44 Å", "F2": "1 U at 2.16 Å and 1 Sn at 2.75 Å", "F3": "3 Sn (1 at 2.12 and 2 at 2.58 Å)", "F4": "2 U at 2.38 Å (118° apart) and 1 Sn at 2.83 Å"}, "shortest_distances_of_other_pairs_Å": {"Sn–Sn": 3.81}, "lowest_mixture_of_other_formulas": [{"formula": "USnF6", "space_group": "P2/c", "share_of_atoms": 0.727, "formation_energy_eV_per_atom": -3.43, "structure_is_by_analogy": true}, {"formula": "SnF2", "space_group": "Pbcn", "share_of_atoms": 0.273, "formation_energy_eV_per_atom": -2.446, "structure_is_from": "our own calculations"}], "energy_above_that_mixture_meV_per_atom": 23, "lower_form_from_a_second_start": {"space_group": "P-1", "cell": {"a": 4.117, "b": 5.757, "c": 7.595, "alpha": 111.21, "beta": 104.2, "gamma": 90.37}, "sites": [["U", "1a", 0, 0, 0], ["Sn", "2i", 0.4113, 0.3528, 0.6538], ["F", "2i", 0.102, 0.4175, 0.1955], ["F", "2i", 0.1308, 0.9469, 0.2741], ["F", "2i", 0.3268, 0.6821, 0.5781], ["F", "2i", 0.4937, 0.7894, 0.0027]]}}, "structure": {"cell": {"a": 14.686, "b": 4.063, "c": 5.745, "beta": 113.03}, "sites": [["U", "2a", 0, 0, 0], ["Sn", "4i", 0.3239, 0, 0.3533], ["F", "4i", 0.0983, 0, 0.4226], ["F", "4i", 0.1406, 0, 0.963], ["F", "4i", 0.2883, 0, 0.6773], ["F", "4i", 0.5028, 0, 0.7883]], "relaxed_in": "r²SCAN+rVV10", "before_relaxation": {"source": "a calculated one from the Alexandria database", "space_group": "C2/m", "cell": {"a": 15.235, "b": 4.113, "c": 5.926, "beta": 111.03}, "sites": [["U", "2a", 0, 0, 0], ["Sn", "4i", 0.3312, 0, 0.3813], ["F", "4i", 0.0981, 0, 0.4069], ["F", "4i", 0.1305, 0, 0.9426], ["F", "4i", 0.2797, 0, 0.6752], ["F", "4i", 0.4945, 0, 0.7875]]}}, "notes_on_the_results": {"notes": ["The lowest orders that were compared lie within 1 meV per magnetic atom of each other, so in this method the crystal would order only below about 10 K, if at all, unless other pairs of spins couple more strongly.", "Through its 8 F, U shares edges with 2 U and 8 Sn, and corners with 2 Sn. Through its 10 F, Sn shares faces with 2 Sn, edges with 4 U and 5 Sn, and a corner with 1 U.", "The strongest bonds, judged by their lengths, form chains, and the shortest contact between those is Sn–F at 2.58 Å.", "Started from a learned potential's guess instead, DFT relaxes the crystal into another form, with space group P-1 and 14.71 Å³ per atom, which is 8 meV per atom lower, and which the energy above the hull doesn't count. That form is ferromagnetic, with moments of up to 1.65 μB within atomic spheres.", "Neighbours in that form: U has 8 F at 2.15 to 2.41 Å. Sn has 5 F (3 at 2.18 to 2.23 and 2 at 2.66 to 2.77 Å) [3 more F at 2.86 to 2.95 Å]. F1 has 2 Sn at 2.20 and 2.77 Å and 1 U at 2.29 Å. F2 has 1 U at 2.15 Å and 1 Sn at 2.66 Å. F3 has 2 Sn at 2.18 and 2.23 Å (107° apart). F4 has 2 U at 2.37 and 2.41 Å (119° apart). The shortest Sn–Sn distance is 3.54 Å.", "In that form the strongest bonds, judged by their lengths, form layers, and the shortest contact between those is Sn–F at 2.66 Å.", "The other values and the later notes are of the crystal, and not of that form.", "The SnF₂ in the mixture lies 5 meV per atom below a measured form, which is in space group C2/c (COD 1523455).", "The magnetic order is undecided, since the lowest states are too close to rank with confidence.", "The band gap is indirect, from Γ to the zone-boundary point k = (1, 0, −0.5). Both edges of the gap belong to the majority spin. The least direct gap within one spin lies at the zone-boundary point k = (1, 0, −0.5). r²SCAN puts the filled 5f levels of uranium too high and the empty ones too low, so the real gap may be much wider than r²SCAN's, as it was by 1.5 to 2 eV in our tests of three dioxides. Here k is in the reciprocal axes of the conventional cell."]}, "run_times": {"relaxation_and_ground_state": ["The learned potential PET-OMat, first guess at the structure, which DFT may not use (11 atoms): 12 s on 4 vCPUs (AMD EPYC).", "r²SCAN+rVV10 single point, 7 runs: from 20 s (11 atoms, 48 k-points, light settings) to 59 s (11 atoms, 48 k-points, spin-polarised) on 4 vCPUs (Intel Xeon), summing to 4.0 min.", "r²SCAN+rVV10 single point, 2 runs (22 atoms, spin-polarised, light settings): 11 s (24 k-points) and 19 s (25 k-points) on 16 vCPUs (Intel Xeon).", "r²SCAN+rVV10 relaxation, 16 runs (spin-polarised): from 18 s (11 atoms, 48 k-points, 2 steps) to 5.3 min (11 atoms, 48 k-points, 30 steps) on 16 vCPUs, summing to 29 min.", "r²SCAN+rVV10 single point, 4 runs (11 atoms): from 8 s (36 k-points, light settings) to 24 s (48 k-points, spin-polarised) on 4 vCPUs (Intel Xeon), summing to 62 s.", "r²SCAN+rVV10 single point, 15 runs (spin-polarised, light settings): from 7 s (11 atoms, 135 k-points) to 17 s (22 atoms, 64 k-points) on 16 vCPUs, summing to 2.6 min.", "r²SCAN+rVV10 relaxation, unconverged (22 atoms, 36 k-points, spin-polarised, 30 steps): 20 min on 16 vCPUs (Intel Xeon).", "r²SCAN+rVV10 single point with band energies, 2 runs (11 atoms, 288 k-points, spin-polarised): 17 s (bands at 22 k-points) and 22 s (bands at 110 k-points) on 16 vCPUs (Intel Xeon).", "r²SCAN+rVV10 single point with band energies (11 atoms, 48 k-points, bands at 16 k-points, spin-polarised): 25 s on 4 vCPUs (Intel Xeon).", "r²SCAN+rVV10+SOC single point with band energies, 2 runs (11 atoms, 48 k-points): 11 s (with a search for the band edges over many further k-points) and 16 s (bands at 16 k-points) on 16 vCPUs.", "Together these used 15 vCPU-hours."]}}